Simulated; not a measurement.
{"material": "Cu(001) on Si₃N₄(10−10) (α-silicon nitride structure)", "family": "metal films on covalent crystals", "design": {"metal": "Cu(001)", "substrate": "alpha-Si3N4(10-10)"}, "interface": "Cu(001) on Si₃N₄(10−10) (α-silicon nitride structure)", "metal_structure": "fcc", "model": "A clean film on a clean face, at 0 K. It is strained to a common cell with at least six of its atoms to a layer, and never to a smaller one or a multiple of that, even where the two lattices match, so it usually meets the face at many different sites. The work of adhesion is the work to part them, or twice the metal's surface energy if that is less. The contact angle follows from it by the Young–Dupré equation.", "method": "r²SCAN+rVV10 with PAW, in the DFT code. The learned potential PET-MAD searched for the face's reconstruction and the film's placing, and DFT relaxed the lowest that it found, with the ceramic's lower half held and the film's outer layers rigid. There is no dipole correction. The search had left different reconstructions on the slab's top and its underside, and the film was laid on each. The first is the top's, and the second is the underside's, copied to the top. The work is counted from the more stable interface, which is the first, to the lower of the two bare slabs and of the two free films. The structures, the distances and the work before the sides relax are that interface's. The ceramic's surface energy is that of a slab with the lower of those two reconstructions on both sides, by r²SCAN+rVV10, with its own PAW datasets and a smooth cutoff centred on 510 eV. Each material's crystal, the ceramic's surface energy and the metal's were calculated once beforehand, and aren't among this design's timed runs. The crystals are from the DFT code, and a surface energy whose method isn't given above is from the DFT code.", "check_against_measurements": {"summary": "This method failed its check. The work of adhesion was compared with published wetting, mostly read at second hand. Nearly all is of liquid drops, whose works were divided by 0.78, the median ratio of the liquids' measured tensions to the calculated surface energies. On 27 pairs, changes were 0.65 J/m² off, where 0.45 was allowed and predicting none gives 0.61, and the values were 0.7 J/m² too high on average, perhaps because the measured faces were oxidised. Changes of metal on one crystal were 0.44 off, against 0.70, and changes of crystal 0.92, against 0.36. The angle was not scored, and the height and the barrier are unchecked. Only six of the listed crystals were compared, and no film of Sb, Bi or a compound.", "properties": {}}, "caution": "Some of these results are doubtful; see the notes after them.", "work_of_adhesion_J_per_m2": 1.75, "work_to_part_J_per_m2": 1.75, "work_to_part_before_sides_relax_J_per_m2": 3.22, "work_to_part_by_PET_MAD_J_per_m2": null, "given_back_as_sides_relax_J_per_m2": null, "contact_angle_degrees": 98, "metal_surface_energy_J_per_m2": 2.02, "ceramic_surface_energy_mean_of_both_faces_J_per_m2": 2.9, "first_layer_above_highest_ceramic_atom_angstrom": 1.69, "first_layer_to_nearest_ceramic_atom": {"Cu–Si": {"least_angstrom": 2.2, "mean_angstrom": 2.65, "film_atoms": 20, "film_atoms_near_the_least": 8, "near_means_within_angstrom": 0.35}, "Cu–N": {"least_angstrom": 1.94, "mean_angstrom": 2.53, "film_atoms": 20, "film_atoms_near_the_least": 7, "near_means_within_angstrom": 0.35}}, "in_the_top_angstrom_of_a_cell_of_the_bare_face": "5 N and 3 Si, for the reconstruction under the film", "area_angstrom2": 130.4, "film_principal_strains": [0.0313, -0.0028], "angle_as_laid_between_film_shortest_in_plane_bond_and_face_shortest_repeat_degrees": 27.3, "k_mesh": [5, 1, 1], "electron_barrier_with_HSE06_edges_eV": 4.14, "ceramic_HSE06_gap_on_its_mesh_eV": 6.14, "barrier_range_over_the_middle_atoms_eV": 0.65, "barrier_definition": "The bulk's HSE06 conduction edge, lined up on the electrostatic potential at the slab's middle atoms, less the slab's r²SCAN+rVV10 Fermi level. The range is the span of those atoms' line-ups. That span is between single sites of a thin, relaxed slab, and isn't the mean's error. In 173 test designs the innermost atoms alone moved the mean by at most about 0.25 eV.", "crystals": ["Si₃N₄ is indexed in P31c, with a = 7.742 Å, c = 5.614 Å, as DFT relaxed it. It started from the Materials Project's entry mp-2245, which PET-MAD relaxed first."], "structure_relaxed_by_PET_MAD": {"cell_angstrom": [[0.0, 5.614, 0.0], [-23.226, 0.0, 0.0], [0.0, 0.0, 30.184]], "elements": ["Si", "Si", "Si", "Si", "Si", "Si", "N", "N", "N", "N", "N", "N", "N", "N", "N", "N", "N", "N", "N", "N", "N", "Si", "Si", "Si", "Si", "Si", "Si", "Si", "Si", "Si", "Si", "Si", "Si", "N", "N", "N", "N", "N", "N", "N", "N", "N", "N", "N", "N", "N", "N", "N", "N", "N", "N", "Si", "Si", "Si", "Si", "Si", "Si", "Si", "Si", "Si", "Si", "Si", "Si", "N", "N", "N", "N", "N", "N", "N", "N", "N", "N", "N", "N", "N", "N", "N", "Si", "Si", "Si", "Si", "Si", "Si", "Si", "Si", "Si", "Si", "Si", "Si", "N", "N", "N", "N", "N", "N", "N", "N", "N", "N", "N", "N", "N", "N", "N", "Si", "Si", "Si", "Si", "Si", "Si", "Si", "Si", "Si", "Si", "Si", "Si", "N", "N", "N", "N", "N", "N", "N", "N", "N", "N", "N", "N", "N", "N", "N", "N", "N", "N", "Si", "Si", "Si", "Si", "Si", "Si", "Si", "Si", "Si", "Si", "Si", "Si", "N", "N", "N", "N", "N", "N", "N", "N", "N", "N", "N", "N", "N", "N", "N", "Si", "Si", "Si", "Si", "Si", "Si", "Cu", "Cu", "Cu", "Cu", "Cu", "Cu", "Cu", "Cu", "Cu", "Cu", "Cu", "Cu", "Cu", "Cu", "Cu", "Cu", "Cu", "Cu", "Cu", "Cu", "Cu", "Cu", "Cu", "Cu", "Cu", "Cu", "Cu", "Cu", "Cu", "Cu", "Cu", "Cu", "Cu", "Cu", "Cu", "Cu", "Cu", "Cu", "Cu", "Cu", "Cu", "Cu", "Cu", "Cu", "Cu", "Cu", "Cu", "Cu", "Cu", "Cu", "Cu", "Cu", "Cu", "Cu", "Cu", "Cu", "Cu", "Cu", "Cu", "Cu", "Cu", "Cu", "Cu", "Cu", "Cu", "Cu", "Cu", "Cu", "Cu", "Cu", "Cu", "Cu", "Cu", "Cu", "Cu", "Cu", "Cu", "Cu", "Cu", "Cu"], "positions_angstrom": [[-2.397, 2.64, 6.534], [-10.139, 2.64, 6.534], [-17.881, 2.64, 6.534], [-4.316, 4.49, 6.71], [-12.058, 4.49, 6.71], [-19.801, 4.49, 6.71], [-6.486, 2.674, 5.5], [-14.228, 2.674, 5.5], [-21.97, 2.674, 5.5], [-5.366, 0.078, 5.989], [-13.108, 0.078, 5.989], [-20.85, 0.078, 5.989], [-3.924, 2.968, 5.928], [-11.666, 2.968, 5.928], [-19.408, 2.968, 5.928], [-1.309, 1.409, 6.053], [-9.051, 1.409, 6.053], [-16.793, 1.409, 6.053], [-1.311, 3.94, 6.152], [-9.053, 3.94, 6.152], [-16.796, 3.94, 6.152], [-0.106, 2.694, 6.346], [-7.848, 2.694, 6.346], [-15.59, 2.694, 6.346], [-1.415, 5.501, 6.854], [-9.157, 5.501, 6.854], [-16.899, 5.501, 6.854], [-6.213, 0.022, 7.577], [-13.955, 0.022, 7.577], [-21.697, 0.022, 7.577], [-5.227, 1.82, 6.013], [-12.969, 1.82, 6.013], [-20.711, 1.82, 6.013], [-3.04, 5.444, 7.486], [-10.782, 5.444, 7.486], [-18.524, 5.444, 7.486], [-5.354, 4.26, 8.086], [-13.096, 4.26, 8.086], [-20.838, 4.26, 8.086], [-0.1, 5.583, 8.052], [-7.843, 5.583, 8.052], [-15.585, 5.583, 8.052], [-23.136, 2.735, 8.14], [-7.652, 2.735, 8.14], [-15.394, 2.735, 8.14], [-5.274, 1.491, 8.033], [-13.016, 1.491, 8.033], [-20.758, 1.491, 8.033], [-2.644, 2.432, 8.268], [-10.386, 2.432, 8.268], [-18.128, 2.432, 8.268], [-3.626, 1.061, 8.594], [-11.368, 1.061, 8.594], [-19.11, 1.061, 8.594], [-6.079, 2.876, 8.725], [-13.822, 2.876, 8.725], [-21.564, 2.876, 8.725], [-1.23, 2.677, 9.21], [-8.972, 2.677, 9.21], [-16.715, 2.677, 9.21], [-0.337, 5.523, 9.775], [-8.079, 5.523, 9.775], [-15.822, 5.523, 9.775], [-1.194, 1.302, 10.279], [-8.936, 1.302, 10.279], [-16.678, 1.302, 10.279], [-1.208, 4.09, 10.213], [-8.95, 4.09, 10.213], [-16.693, 4.09, 10.213], [-3.872, 0.802, 10.279], [-11.614, 0.802, 10.279], [-19.356, 0.802, 10.279], [-6.017, 2.644, 10.432], [-13.76, 2.644, 10.432], [-21.502, 2.644, 10.432], [-6.566, 5.425, 10.652], [-14.308, 5.425, 10.652], [-22.05, 5.425, 10.652], [-5.442, 1.1, 10.974], [-13.184, 1.1, 10.974], [-20.926, 1.1, 10.974], [-2.522, 1.1, 11.358], [-10.264, 1.1, 11.358], [-18.006, 1.1, 11.358], [-6.393, 3.907, 11.523], [-14.135, 3.907, 11.523], [-21.878, 3.907, 11.523], [-1.595, 3.888, 11.903], [-9.33, 3.88, 11.896], [-17.075, 3.879, 11.89], [-2.736, 2.616, 12.214], [-10.476, 2.614, 12.198], [-18.222, 2.615, 12.196], [-2.218, 5.42, 12.47], [-9.961, 5.407, 12.441], [-17.712, 5.401, 12.437], [-23.242, 3.579, 12.544], [-7.749, 3.572, 12.543], [-15.497, 3.573, 12.537], [-5.066, 1.31, 12.667], [-12.81, 1.304, 12.658], [-20.557, 1.321, 12.652], [-5.118, 4.108, 12.703], [-12.857, 4.11, 12.682], [-20.602, 4.127, 12.679], [-4.193, 2.733, 13.182], [-11.94, 2.732, 13.143], [-19.687, 2.747, 13.138], [-5.183, 5.537, 13.672], [-12.916, 5.53, 13.662], [-20.668, 5.551, 13.652], [-2.273, 5.568, 14.199], [-9.997, 5.545, 14.159], [-17.748, 5.539, 14.152], [-7.55, 3.903, 14.229], [-15.305, 3.905, 14.22], [-23.051, 3.93, 14.225], [-6.74, 5.442, 14.402], [-14.478, 5.436, 14.387], [-22.239, 5.474, 14.361], [-1.455, 4.149, 14.779], [-9.192, 4.13, 14.734], [-16.947, 4.121, 14.743], [-3.884, 5.573, 14.806], [-11.595, 5.539, 14.778], [-19.351, 5.582, 14.772], [-3.927, 2.771, 14.943], [-11.672, 2.754, 14.871], [-19.42, 2.781, 14.864], [-1.476, 1.38, 14.748], [-9.194, 1.355, 14.675], [-16.93, 1.342, 14.653], [-6.768, 2.633, 15.142], [-14.525, 2.639, 15.118], [-22.247, 2.661, 15.106], [-7.58, 1.098, 15.204], [-15.314, 1.096, 15.188], [-23.052, 1.136, 15.171], [-2.26, 2.788, 15.512], [-10.002, 2.745, 15.39], [-17.754, 2.72, 15.383], [-5.292, 2.754, 16.066], [-13.028, 2.742, 16.005], [-20.762, 2.803, 16.009], [-4.105, 5.552, 16.522], [-11.848, 5.541, 16.483], [-19.585, 5.552, 16.475], [-5.192, 1.251, 17.012], [-12.961, 1.215, 16.847], [-20.604, 1.317, 16.977], [-5.294, 4.293, 16.934], [-12.998, 4.254, 16.923], [-20.814, 4.353, 16.828], [-0.001, 0.533, 16.787], [-7.816, 0.458, 16.8], [-15.553, 0.431, 16.788], [-2.021, 2.564, 17.21], [-9.781, 2.572, 17.062], [-17.606, 2.418, 17.036], [-2.703, 5.397, 17.416], [-10.544, 5.53, 17.568], [-18.26, 5.282, 17.504], [-1.514, 0.974, 17.45], [-9.263, 1.035, 17.568], [-17.062, 0.886, 17.477], [-6.377, 5.572, 17.567], [-14.077, 5.6, 17.511], [-21.784, 5.683, 17.536], [-3.05, 7.965, 19.132], [-2.088, 5.484, 19.377], [-0.748, 8.902, 19.118], [-5.389, 6.859, 19.279], [-4.373, 10.076, 19.233], [-8.836, 7.783, 19.56], [-7.713, 5.641, 19.506], [-6.668, 9.057, 19.417], [-11.225, 6.628, 19.29], [-10.04, 9.505, 18.51], [-14.795, 7.848, 19.47], [-13.569, 5.671, 19.675], [-12.524, 9.067, 19.218], [-17.048, 6.832, 19.7], [-15.745, 10.261, 19.438], [-20.664, 7.662, 19.17], [-19.257, 5.534, 19.333], [-17.834, 9.119, 18.641], [-22.975, 6.576, 19.437], [-21.69, 10.046, 19.459], [-2.578, 9.49, 21.102], [-1.415, 7.279, 21.067], [-0.3, 4.934, 21.104], [-4.803, 8.427, 21.061], [-3.712, 6.193, 21.081], [-8.383, 9.556, 21.143], [-7.091, 7.323, 21.166], [-5.954, 5.07, 21.132], [-10.68, 8.46, 20.996], [-9.533, 6.125, 21.139], [-14.12, 9.493, 21.176], [-12.869, 7.382, 21.106], [-11.776, 5.02, 21.14], [-16.484, 8.544, 21.145], [-15.31, 6.202, 21.262], [-19.942, 9.476, 21.058], [-18.881, 7.322, 21.107], [-17.678, 4.997, 21.113], [-22.287, 8.348, 21.061], [-21.074, 6.138, 21.109], [-3.112, 7.852, 22.903], [-1.95, 5.606, 22.903], [-0.789, 8.975, 22.903], [-5.434, 6.729, 22.903], [-4.273, 10.098, 22.903], [-8.918, 7.852, 22.903], [-7.757, 5.606, 22.903], [-6.596, 8.975, 22.903], [-11.241, 6.729, 22.903], [-10.08, 10.098, 22.903], [-14.725, 7.852, 22.903], [-13.564, 5.606, 22.903], [-12.402, 8.975, 22.903], [-17.048, 6.729, 22.903], [-15.886, 10.098, 22.903], [-20.532, 7.852, 22.903], [-19.37, 5.606, 22.903], [-18.209, 8.975, 22.903], [-22.854, 6.729, 22.903], [-21.693, 10.098, 22.903], [-2.531, 9.536, 24.684], [-1.37, 7.291, 24.684], [-0.208, 5.045, 24.684], [-4.854, 8.414, 24.684], [-3.692, 6.168, 24.684], [-8.338, 9.536, 24.684], [-7.176, 7.291, 24.684], [-6.015, 5.045, 24.684], [-10.66, 8.414, 24.684], [-9.499, 6.168, 24.684], [-14.144, 9.536, 24.684], [-12.983, 7.291, 24.684], [-11.822, 5.045, 24.684], [-16.467, 8.414, 24.684], [-15.306, 6.168, 24.684], [-19.951, 9.536, 24.684], [-18.79, 7.291, 24.684], [-17.628, 5.045, 24.684], [-22.274, 8.414, 24.684], [-21.112, 6.168, 24.684]]}, "structure_relaxed_by_DFT": {"cell_angstrom": [[0.0, 5.614, 0.0], [-23.226, 0.0, 0.0], [0.0, 0.0, 30.184]], "elements": ["Si", "Si", "Si", "Si", "Si", "Si", "N", "N", "N", "N", "N", "N", "N", "N", "N", "N", "N", "N", "N", "N", "N", "Si", "Si", "Si", "Si", "Si", "Si", "Si", "Si", "Si", "Si", "Si", "Si", "N", "N", "N", "N", "N", "N", "N", "N", "N", "N", "N", "N", "N", "N", "N", "N", "N", "N", "Si", "Si", "Si", "Si", "Si", "Si", "Si", "Si", "Si", "Si", "Si", "Si", "N", "N", "N", "N", "N", "N", "N", "N", "N", "N", "N", "N", "N", "N", "N", "Si", "Si", "Si", "Si", "Si", "Si", "Si", "Si", "Si", "Si", "Si", "Si", "N", "N", "N", "N", "N", "N", "N", "N", "N", "N", "N", "N", "N", "N", "N", "Si", "Si", "Si", "Si", "Si", "Si", "Si", "Si", "Si", "Si", "Si", "Si", "N", "N", "N", "N", "N", "N", "N", "N", "N", "N", "N", "N", "N", "N", "N", "N", "N", "N", "Si", "Si", "Si", "Si", "Si", "Si", "Si", "Si", "Si", "Si", "Si", "Si", "N", "N", "N", "N", "N", "N", "N", "N", "N", "N", "N", "N", "N", "N", "N", "Si", "Si", "Si", "Si", "Si", "Si", "Cu", "Cu", "Cu", "Cu", "Cu", "Cu", "Cu", "Cu", "Cu", "Cu", "Cu", "Cu", "Cu", "Cu", "Cu", "Cu", "Cu", "Cu", "Cu", "Cu", "Cu", "Cu", "Cu", "Cu", "Cu", "Cu", "Cu", "Cu", "Cu", "Cu", "Cu", "Cu", "Cu", "Cu", "Cu", "Cu", "Cu", "Cu", "Cu", "Cu", "Cu", "Cu", "Cu", "Cu", "Cu", "Cu", "Cu", "Cu", "Cu", "Cu", "Cu", "Cu", "Cu", "Cu", "Cu", "Cu", "Cu", "Cu", "Cu", "Cu", "Cu", "Cu", "Cu", "Cu", "Cu", "Cu", "Cu", "Cu", "Cu", "Cu", "Cu", "Cu", "Cu", "Cu", "Cu", "Cu", "Cu", "Cu", "Cu", "Cu"], "positions_angstrom": [[-2.397, 2.64, 6.534], [-10.139, 2.64, 6.534], [-17.881, 2.64, 6.534], [-4.316, 4.49, 6.71], [-12.058, 4.49, 6.71], [-19.801, 4.49, 6.71], [-6.486, 2.674, 5.5], [-14.228, 2.674, 5.5], [-21.97, 2.674, 5.5], [-5.366, 0.078, 5.989], [-13.108, 0.078, 5.989], [-20.85, 0.078, 5.989], [-3.924, 2.968, 5.928], [-11.666, 2.968, 5.928], [-19.408, 2.968, 5.928], [-1.309, 1.409, 6.053], [-9.051, 1.409, 6.053], [-16.793, 1.409, 6.053], [-1.311, 3.94, 6.152], [-9.053, 3.94, 6.152], [-16.796, 3.94, 6.152], [-0.106, 2.694, 6.346], [-7.848, 2.694, 6.346], [-15.59, 2.694, 6.346], [-1.415, 5.501, 6.854], [-9.157, 5.501, 6.854], [-16.899, 5.501, 6.854], [-6.213, 0.022, 7.577], [-13.955, 0.022, 7.577], [-21.697, 0.022, 7.577], [-5.227, 1.82, 6.013], [-12.969, 1.82, 6.013], [-20.711, 1.82, 6.013], [-3.04, 5.444, 7.486], [-10.782, 5.444, 7.486], [-18.524, 5.444, 7.486], [-5.354, 4.26, 8.086], [-13.096, 4.26, 8.086], [-20.838, 4.26, 8.086], [-0.1, 5.583, 8.052], [-7.843, 5.583, 8.052], [-15.585, 5.583, 8.052], [-23.136, 2.735, 8.14], [-7.652, 2.735, 8.14], [-15.394, 2.735, 8.14], [-5.274, 1.491, 8.033], [-13.016, 1.491, 8.033], [-20.758, 1.491, 8.033], [-2.644, 2.432, 8.268], [-10.386, 2.432, 8.268], [-18.128, 2.432, 8.268], [-3.626, 1.061, 8.594], [-11.368, 1.061, 8.594], [-19.11, 1.061, 8.594], [-6.079, 2.876, 8.725], [-13.822, 2.876, 8.725], [-21.564, 2.876, 8.725], [-1.23, 2.677, 9.21], [-8.972, 2.677, 9.21], [-16.715, 2.677, 9.21], [-0.337, 5.523, 9.775], [-8.079, 5.523, 9.775], [-15.822, 5.523, 9.775], [-1.194, 1.302, 10.279], [-8.936, 1.302, 10.279], [-16.678, 1.302, 10.279], [-1.208, 4.09, 10.213], [-8.95, 4.09, 10.213], [-16.693, 4.09, 10.213], [-3.872, 0.802, 10.279], [-11.614, 0.802, 10.279], [-19.356, 0.802, 10.279], [-6.017, 2.644, 10.432], [-13.76, 2.644, 10.432], [-21.502, 2.644, 10.432], [-6.566, 5.425, 10.652], [-14.308, 5.425, 10.652], [-22.05, 5.425, 10.652], [-5.442, 1.1, 10.974], [-13.184, 1.1, 10.974], [-20.926, 1.1, 10.974], [-2.522, 1.1, 11.358], [-10.264, 1.1, 11.358], [-18.006, 1.1, 11.358], [-6.393, 3.907, 11.523], [-14.135, 3.907, 11.523], [-21.878, 3.907, 11.523], [-1.595, 3.888, 11.903], [-9.331, 3.882, 11.896], [-17.076, 3.881, 11.89], [-2.735, 2.616, 12.214], [-10.476, 2.616, 12.194], [-18.22, 2.616, 12.193], [-2.218, 5.42, 12.471], [-9.964, 5.408, 12.439], [-17.717, 5.401, 12.437], [-23.242, 3.586, 12.544], [-7.749, 3.583, 12.544], [-15.498, 3.588, 12.539], [-5.064, 1.309, 12.665], [-12.811, 1.307, 12.656], [-20.558, 1.321, 12.649], [-5.115, 4.107, 12.702], [-12.857, 4.115, 12.68], [-20.6, 4.126, 12.675], [-4.19, 2.733, 13.181], [-11.94, 2.736, 13.137], [-19.686, 2.746, 13.131], [-5.179, 5.537, 13.667], [-12.916, 5.534, 13.662], [-20.664, 5.55, 13.646], [-2.268, 5.571, 14.2], [-9.992, 5.555, 14.155], [-17.74, 5.547, 14.152], [-7.547, 3.913, 14.228], [-15.304, 3.915, 14.222], [-23.048, 3.931, 14.223], [-6.733, 5.45, 14.402], [-14.474, 5.445, 14.397], [-22.237, 5.475, 14.353], [-1.452, 4.152, 14.781], [-9.187, 4.144, 14.734], [-16.944, 4.131, 14.749], [-3.881, 5.576, 14.801], [-11.59, 5.551, 14.772], [-19.346, 5.589, 14.761], [-3.925, 2.774, 14.945], [-11.668, 2.769, 14.864], [-19.42, 2.783, 14.855], [-1.477, 1.388, 14.747], [-9.191, 1.372, 14.656], [-16.924, 1.356, 14.64], [-6.765, 2.644, 15.145], [-14.522, 2.652, 15.12], [-22.246, 2.661, 15.103], [-7.583, 1.109, 15.188], [-15.316, 1.11, 15.187], [-23.052, 1.138, 15.158], [-2.255, 2.794, 15.516], [-9.998, 2.757, 15.384], [-17.754, 2.725, 15.377], [-5.29, 2.76, 16.067], [-13.021, 2.763, 15.999], [-20.758, 2.795, 16.004], [-4.1, 5.556, 16.514], [-11.838, 5.558, 16.477], [-19.581, 5.552, 16.463], [-5.192, 1.25, 17.007], [-12.949, 1.234, 16.831], [-20.609, 1.309, 16.967], [-5.285, 4.297, 16.948], [-12.995, 4.275, 16.922], [-20.81, 4.35, 16.806], [0.004, 0.53, 16.765], [-7.821, 0.474, 16.774], [-15.551, 0.479, 16.795], [-2.009, 2.572, 17.224], [-9.781, 2.576, 17.053], [-17.63, 2.405, 17.028], [-2.697, 5.419, 17.41], [-10.543, 5.55, 17.575], [-18.271, 5.289, 17.511], [-1.484, 0.979, 17.479], [-9.248, 1.048, 17.597], [-17.058, 0.895, 17.533], [-6.399, 5.572, 17.556], [-14.077, 5.64, 17.512], [-21.789, 5.666, 17.527], [-3.082, 7.96, 19.104], [-2.096, 5.475, 19.364], [-0.763, 8.886, 19.086], [-5.408, 6.868, 19.264], [-4.368, 10.082, 19.244], [-8.81, 7.781, 19.562], [-7.715, 5.635, 19.502], [-6.662, 9.062, 19.414], [-11.221, 6.621, 19.289], [-10.073, 9.484, 18.525], [-14.794, 7.821, 19.452], [-13.574, 5.646, 19.658], [-12.529, 9.035, 19.196], [-17.032, 6.815, 19.719], [-15.758, 10.228, 19.438], [-20.612, 7.73, 19.191], [-19.235, 5.539, 19.316], [-17.83, 9.09, 18.63], [-22.952, 6.589, 19.431], [-21.717, 10.048, 19.445], [-2.592, 9.482, 21.074], [-1.409, 7.29, 21.037], [-0.317, 4.934, 21.074], [-4.805, 8.416, 21.04], [-3.714, 6.195, 21.053], [-8.396, 9.554, 21.122], [-7.086, 7.325, 21.153], [-5.957, 5.06, 21.112], [-10.678, 8.455, 20.976], [-9.538, 6.119, 21.12], [-14.116, 9.471, 21.148], [-12.864, 7.359, 21.08], [-11.777, 5.006, 21.107], [-16.477, 8.533, 21.136], [-15.305, 6.19, 21.248], [-19.939, 9.476, 21.02], [-18.867, 7.329, 21.091], [-17.683, 4.978, 21.097], [-22.287, 8.357, 21.049], [-21.059, 6.142, 21.076], [-3.112, 7.848, 22.86], [-1.95, 5.602, 22.86], [-0.789, 8.971, 22.86], [-5.434, 6.725, 22.86], [-4.273, 10.094, 22.86], [-8.918, 7.848, 22.86], [-7.757, 5.602, 22.86], [-6.596, 8.971, 22.86], [-11.241, 6.725, 22.86], [-10.08, 10.094, 22.86], [-14.725, 7.848, 22.86], [-13.564, 5.602, 22.86], [-12.402, 8.971, 22.86], [-17.048, 6.725, 22.86], [-15.886, 10.094, 22.86], [-20.532, 7.848, 22.86], [-19.37, 5.602, 22.86], [-18.209, 8.971, 22.86], [-22.854, 6.725, 22.86], [-21.693, 10.094, 22.86], [-2.531, 9.532, 24.64], [-1.37, 7.287, 24.64], [-0.208, 5.041, 24.64], [-4.854, 8.409, 24.64], [-3.692, 6.164, 24.64], [-8.338, 9.532, 24.64], [-7.176, 7.287, 24.64], [-6.015, 5.041, 24.64], [-10.66, 8.409, 24.64], [-9.499, 6.164, 24.64], [-14.144, 9.532, 24.64], [-12.983, 7.287, 24.64], [-11.822, 5.041, 24.64], [-16.467, 8.409, 24.64], [-15.306, 6.164, 24.64], [-19.951, 9.532, 24.64], [-18.79, 7.287, 24.64], [-17.628, 5.041, 24.64], [-22.274, 8.409, 24.64], [-21.112, 6.164, 24.64]]}, "notes_on_the_results": {"warnings": ["The film lies on a reconstruction that, when bare, is 0.28 J/m² above the other. The work to part assumes that the face has time to rebuild as it's bared, and would be 2.03 J/m² if it hadn't. A film that is laid cold may stay on the lower reconstruction, where it takes 1.20 J/m² to part.", "The face's reconstructions come from short searches, so the film or the bare face may prefer yet another."], "why_null": "work_to_part_by_PET_MAD_J_per_m2 and given_back_as_sides_relax_J_per_m2 weren't calculated for the slabs that give the work to part."}, "run_times": ["search of a film's placings with PET-MAD (248 atoms): 321 s on 16 vCPUs (AMD EPYC).", "r²SCAN+rVV10 relaxation of a slab, 5 runs (80 to 248 atoms): 73 to 1,689 s each on 16 vCPUs (Intel Xeon).", "r²SCAN+rVV10 single point of a bare slab, 2 runs (168 atoms): 44 to 137 s each on 16 vCPUs (Intel Xeon).", "r²SCAN+rVV10 single point of a bare film in the DFT code, 2 runs (80 atoms): 57 to 172 s each on 16 vCPUs (Intel Xeon).", "r²SCAN+rVV10 single point of a joined cell, 2 runs (248 atoms): 119 to 253 s each on 32 vCPUs (Intel Xeon).", "r²SCAN+rVV10 single point of a crystal (28 atoms): 23 s on 16 vCPUs (Intel Xeon).", "HSE06 single point of a crystal (28 atoms): 81 s on 16 vCPUs (Intel Xeon).", "search of a film's placings with PET-MAD (248 atoms): 345 s on 16 vCPUs (AMD EPYC).", "r²SCAN+rVV10 relaxation of a joined cell (248 atoms): 515 s on 32 vCPUs (Intel Xeon).", "r²SCAN+rVV10 relaxation of a bare slab, 2 runs (168 atoms): 144 to 1,570 s each on 16 vCPUs (AMD EPYC, Intel Xeon).", "r²SCAN+rVV10 relaxation of a bare film in the DFT code, 2 runs (80 atoms): 184 to 718 s each on 16 vCPUs (Intel Xeon)."]}